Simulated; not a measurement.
{"material": "amorphous Y₀.₉Si₀.₁O₁.₅₅ on GaN", "family": "amorphous insulators on GaN and silicon carbide", "design": {"channel": "GaN", "host": "Y", "guest": "Si", "share": 0.1, "nitrogen": 0}, "what": "one cell of amorphous Y₀.₉Si₀.₁O₁.₅₅", "formula": "Y36O62Si4", "method": "Quenched from the melt with the learned potential PET-MAD, which also gave the vibrations, and relaxed with its cell in r²SCAN (our DFT code). The gap with vibrations is from one snapshot, so its difference from the gap at rest is noisy. A gap is at Γ. It passes over one filled level for every 20 anions, and up to as many empty ones that are spread over fewer than ten atoms. The optical permittivity is from r²SCAN in VASP.", "check_against_measurements": {"summary": "Barriers for holes were compared with 18 photoemission values from three groups, mostly of simple oxides on GaN. A change of insulator within one group's values was 0.63 eV off, against 1.03 eV for predicting no change, but among the metal oxides alone it was hardly better than predicting no change. Barriers for electrons failed the same check (1.6 eV off, no better than no change), and oxynitrides, the interface's own dipole and the other properties are unchecked.", "properties": {"barrier for holes": {"bar": "missed, with an error in a change of 0.63 eV, where 0.5 was allowed and predicting no change gives 1.03", "least_change_taken_as_resolved": "0.65 eV"}}, "failed": {"barrier for electrons": "an error in a change of 1.63 eV, against a bar of 0.50 and 1.60 for predicting no change"}}, "known_limit": "Against 12 measured cases on GaN and SiC, ten of this method's conduction edges were within about 0.8 eV, as often high as low. MgO's was about 3 eV too low, and that of an oxide of Al and Ti 1.5 eV too high. So a change in the barrier for electrons between insulators was no better than predicting none.", "caveats": ["By our own rule, a cell is partly crystallised if its cations' strongest Bragg peak is over half a perfect crystal's. Glassy ones have 0.15 to 0.4 of it, and some lie between.", "The hybrid's gaps of these glasses can miss those of real films by about 2 eV either way. Silica's is 9.9 eV against a measured 8.9 (Afanas'ev and Stesmans, 2000), and MgO's barriers on GaN are 2.3 eV for holes and 0.1 for electrons, against a measured 1.2 and 2.8 (Supardan and colleagues, 2019)."], "quench_ps": 13.8, "partly_crystallised": false, "density_g_cm3": 4.886, "optical_permittivity_zz": 3.696, "gap_ev": {"r2scan": 4.222, "hse06": 5.238, "dielectric_dependent_pbe0": 6.163, "dielectric_dependent_pbe0_with_vibrations": 5.875}, "cations": {"Si": {"anions_around": 4.0, "median_bond_angstrom": 1.631}, "Y": {"anions_around": 6.528, "median_bond_angstrom": 2.308}}, "largest_force_left_ev_angstrom": 0.037, "structure_from_learned_potential": {"lattice_angstrom": [[11.379, 0.0, 0.0], [0.0, 11.379, 0.0], [0.0, 0.0, 11.379]], "sites_fractional": [["O", 0.3532, 0.9819, 0.7965], ["Y", 0.9608, 0.8672, 0.6214], ["Y", 0.1995, 0.372, 0.4295], ["O", 0.0782, 0.0174, 0.5339], ["Y", 0.1985, 0.8961, 0.4192], ["O", 0.1044, 0.7515, 0.5143], ["O", 0.638, 0.2547, 0.8055], ["Y", 0.4288, 0.3658, 0.2466], ["O", 0.6608, 0.7178, 0.037], ["O", 0.42, 0.4476, 0.8573], ["Y", 0.0182, 0.7322, 0.1221], ["O", 0.621, 0.6436, 0.5974], ["O", 0.9068, 0.7298, 0.2868], ["O", 0.9359, 0.2209, 0.8342], ["Y", 0.9894, 0.6223, 0.4219], ["Y", 0.7927, 0.4626, 0.9406], ["O", 0.4015, 0.0056, 0.0227], ["O", 0.3013, 0.2515, 0.326], ["Y", 0.042, 0.4437, 0.1368], ["O", 0.6099, 0.6837, 0.3451], ["O", 0.1081, 0.7712, 0.9418], ["Y", 0.2333, 0.9878, 0.1596], ["O", 0.1171, 0.9205, 0.7409], ["Y", 0.1145, 0.239, 0.9157], ["O", 0.652, 0.396, 0.6099], ["O", 0.2157, 0.6063, 0.7788], ["O", 0.1764, 0.8147, 0.2174], ["O", 0.7811, 0.1944, 0.6439], ["O", 0.4012, 0.5183, 0.1324], ["O", 0.5643, 0.1883, 0.329], ["Y", 0.2979, 0.5479, 0.9694], ["Y", 0.4874, 0.8403, 0.3374], ["Y", 0.7613, 0.7852, 0.8787], ["O", 0.9089, 0.4628, 0.7743], ["O", 0.1158, 0.0282, 0.2943], ["O", 0.7949, 0.2572, 0.4058], ["O", 0.0128, 0.2868, 0.4527], ["Y", 0.6906, 0.0948, 0.4607], ["O", 0.3354, 0.1997, 0.8745], ["Y", 0.7569, 0.8035, 0.3932], ["Y", 0.4902, 0.9086, 0.655], ["O", 0.3018, 0.2505, 0.5692], ["O", 0.4126, 0.5133, 0.6211], ["O", 0.1175, 0.5168, 0.3163], ["O", 0.582, 0.8148, 0.7968], ["Y", 0.516, 0.3127, 0.9499], ["Si", 0.8926, 0.3606, 0.4114], ["O", 0.8577, 0.7209, 0.53], ["Y", 0.2094, 0.0808, 0.6579], ["Y", 0.0377, 0.5936, 0.8501], ["Y", 0.2738, 0.6327, 0.5573], ["O", 0.9286, 0.0863, 0.0105], ["Y", 0.7809, 0.1123, 0.8478], ["Y", 0.5835, 0.6017, 0.1661], ["O", 0.3563, 0.5012, 0.3856], ["Y", 0.5222, 0.0892, 0.1686], ["O", 0.3308, 0.7504, 0.4068], ["O", 0.1598, 0.4737, 0.5851], ["Y", 0.7217, 0.309, 0.2121], ["Y", 0.4043, 0.1465, 0.4455], ["O", 0.8947, 0.4186, 0.2818], ["O", 0.3934, 0.7089, 0.916], ["O", 0.4458, 0.7547, 0.1686], ["O", 0.8948, 0.8477, 0.0287], ["Y", 0.7915, 0.5812, 0.6553], ["Y", 0.516, 0.8323, 0.9937], ["O", 0.0738, 0.2398, 0.1164], ["O", 0.1413, 0.4222, 0.939], ["Si", 0.3284, 0.0632, 0.9124], ["O", 0.3334, 0.9916, 0.539], ["Y", 0.959, 0.3121, 0.6708], ["Y", 0.2892, 0.3886, 0.7094], ["Y", 0.0155, 0.9362, 0.9031], ["Si", 0.6524, 0.2637, 0.66], ["Y", 0.7812, 0.9807, 0.1156], ["Y", 0.5116, 0.6227, 0.7588], ["O", 0.6011, 0.4396, 0.298], ["O", 0.3777, 0.7593, 0.6632], ["O", 0.6498, 0.9416, 0.2503], ["O", 0.3775, 0.999, 0.2867], ["Y", 0.2538, 0.7941, 0.8097], ["O", 0.6426, 0.4255, 0.0561], ["O", 0.1891, 0.0448, 0.9593], ["Y", 0.9782, 0.1, 0.3913], ["O", 0.8728, 0.3176, 0.0661], ["O", 0.1351, 0.2513, 0.7261], ["O", 0.4347, 0.2442, 0.102], ["O", 0.677, 0.1629, 0.0851], ["Si", 0.9384, 0.1951, 0.1041], ["O", 0.5931, 0.9245, 0.4917], ["O", 0.68, 0.961, 0.9585], ["O", 0.8634, 0.9519, 0.7795], ["O", 0.9136, 0.7151, 0.7622], ["Y", 0.2853, 0.6398, 0.2469], ["O", 0.8452, 0.9739, 0.4565], ["O", 0.8845, 0.4625, 0.5119], ["Y", 0.5491, 0.519, 0.4766], ["O", 0.8786, 0.1394, 0.2207], ["O", 0.932, 0.5673, 0.0238], ["O", 0.6985, 0.5875, 0.8277], ["O", 0.1611, 0.5936, 0.1028], ["O", 0.5616, 0.1718, 0.5918]]}, "structure_after_r2scan": {"lattice_angstrom": [[11.367, 0.006, -0.236], [0.006, 11.169, 0.207], [-0.236, 0.207, 11.534]], "sites_fractional": [["O", 0.3502, 0.9705, 0.8135], ["Y", 0.9584, 0.8713, 0.6157], ["Y", 0.2083, 0.3649, 0.4375], ["O", 0.083, 0.0092, 0.5297], ["Y", 0.2032, 0.8879, 0.4216], ["O", 0.103, 0.7421, 0.5115], ["O", 0.6498, 0.2838, 0.8008], ["Y", 0.4333, 0.3589, 0.2582], ["O", 0.6615, 0.7389, 0.0452], ["O", 0.4205, 0.4398, 0.8667], ["Y", 0.022, 0.7315, 0.1198], ["O", 0.5943, 0.6785, 0.6003], ["O", 0.9074, 0.7427, 0.278], ["O", 0.914, 0.2733, 0.8417], ["Y", 0.983, 0.6228, 0.4141], ["Y", 0.8015, 0.4356, 0.9206], ["O", 0.4003, 0.0093, 0.0328], ["O", 0.304, 0.2429, 0.3377], ["Y", 0.0412, 0.4376, 0.1377], ["O", 0.6158, 0.6867, 0.3468], ["O", 0.1093, 0.768, 0.9451], ["Y", 0.2253, 0.0022, 0.1647], ["O", 0.1167, 0.9069, 0.7387], ["Y", 0.0915, 0.2361, 0.9186], ["O", 0.6582, 0.4297, 0.6064], ["O", 0.2065, 0.6, 0.7847], ["O", 0.1795, 0.8145, 0.2169], ["O", 0.7846, 0.221, 0.6369], ["O", 0.4013, 0.5172, 0.1421], ["O", 0.5651, 0.1919, 0.3322], ["Y", 0.2961, 0.532, 0.9773], ["Y", 0.4862, 0.8373, 0.3307], ["Y", 0.7547, 0.7783, 0.8833], ["O", 0.9121, 0.4874, 0.7534], ["O", 0.1143, 0.0212, 0.3002], ["O", 0.8064, 0.2536, 0.3891], ["O", 0.0198, 0.2875, 0.4466], ["Y", 0.6954, 0.1134, 0.4742], ["O", 0.3518, 0.1978, 0.8702], ["Y", 0.7622, 0.8178, 0.3744], ["Y", 0.5021, 0.8591, 0.6324], ["O", 0.3022, 0.2314, 0.5776], ["O", 0.409, 0.4988, 0.6283], ["O", 0.1217, 0.5212, 0.3267], ["O", 0.5748, 0.8065, 0.8041], ["Y", 0.5259, 0.2998, 0.9589], ["Si", 0.8988, 0.3633, 0.4046], ["O", 0.8537, 0.7234, 0.5196], ["Y", 0.2126, 0.0657, 0.6604], ["Y", 0.0316, 0.6009, 0.8538], ["Y", 0.2588, 0.6205, 0.5765], ["O", 0.9316, 0.0938, 0.9952], ["Y", 0.7856, 0.1235, 0.8335], ["Y", 0.5837, 0.6041, 0.164], ["O", 0.3617, 0.4886, 0.3887], ["Y", 0.5187, 0.0899, 0.1796], ["O", 0.3437, 0.7377, 0.4188], ["O", 0.1549, 0.4463, 0.6014], ["Y", 0.7214, 0.3156, 0.2055], ["Y", 0.412, 0.1314, 0.4573], ["O", 0.8973, 0.4322, 0.279], ["O", 0.398, 0.6932, 0.9243], ["O", 0.4449, 0.7548, 0.1676], ["O", 0.8965, 0.8485, 0.0195], ["Y", 0.7809, 0.5974, 0.6507], ["Y", 0.508, 0.8389, 0.9857], ["O", 0.0776, 0.2226, 0.126], ["O", 0.1326, 0.416, 0.9499], ["Si", 0.3274, 0.0624, 0.9161], ["O", 0.3362, 0.9743, 0.5475], ["Y", 0.9749, 0.3366, 0.6627], ["Y", 0.2998, 0.3591, 0.7199], ["Y", 0.0149, 0.9327, 0.8926], ["Si", 0.6585, 0.2926, 0.6568], ["Y", 0.7722, 0.9742, 0.0981], ["Y", 0.5048, 0.6059, 0.7724], ["O", 0.6053, 0.4454, 0.297], ["O", 0.365, 0.7405, 0.6766], ["O", 0.6459, 0.9347, 0.2334], ["O", 0.3735, 0.999, 0.2915], ["Y", 0.2554, 0.7876, 0.8182], ["O", 0.6516, 0.4287, 0.0496], ["O", 0.1874, 0.0497, 0.957], ["Y", 0.9795, 0.0986, 0.3889], ["O", 0.8767, 0.3115, 0.0777], ["O", 0.1282, 0.2286, 0.7375], ["O", 0.4304, 0.2506, 0.1076], ["O", 0.6633, 0.1673, 0.0808], ["Si", 0.9408, 0.1824, 0.1066], ["O", 0.5817, 0.9505, 0.478], ["O", 0.6866, 0.9742, 0.9317], ["O", 0.8779, 0.9825, 0.7579], ["O", 0.9039, 0.7349, 0.7637], ["Y", 0.2858, 0.6346, 0.2513], ["O", 0.8423, 0.9804, 0.4611], ["O", 0.8871, 0.4606, 0.5054], ["Y", 0.5377, 0.5384, 0.4744], ["O", 0.879, 0.1108, 0.2111], ["O", 0.9298, 0.5594, 0.0165], ["O", 0.6997, 0.5846, 0.8262], ["O", 0.1619, 0.5866, 0.1073], ["O", 0.565, 0.2053, 0.5881]]}, "run_times": ["r²SCAN and HSE06 on the channel's crystal in our DFT code (4 atoms): 11 s on 16 vCPUs (Intel Xeon).", "melt, quench and vibrations of the glass with PET-MAD, 6 runs (102 atoms): 940 to 2,115 s each on 4 vCPUs (AMD EPYC, Intel Xeon).", "r²SCAN relaxation of the glass in our DFT code, 6 runs (102 atoms): 167 to 469 s each on 16 vCPUs (AMD EPYC, Intel Xeon).", "levels of the glass in our DFT code, once with HSE06 and twice with dielectric-dependent PBE0, 6 runs (102 atoms): 212 to 444 s each on 16 vCPUs (AMD EPYC, Intel Xeon).", "melt and quench of the insulator on the channel with PET-MAD, 10 runs (279 atoms): 1,203 to 3,308 s each on 16 vCPUs (AMD EPYC).", "r²SCAN relaxation of the stack in our DFT code, 10 runs (369 atoms): 279 to 573 s each on 16 vCPUs (AMD EPYC, Intel Xeon)."]}